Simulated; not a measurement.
{"formula": "Ba3Er2P4S16", "space_group": "Pbcn", "property": "relaxed structure and ground state", "method": {"name": "vdW-DF2", "program": "VASP 6.6.1", "in_general": "The crystal is relaxed with density functional theory in VASP, a plane-wave PAW code, using vdW-DF2, a nonlocal van der Waals functional, with spin. DFT starts from a learned potential's guess (PET-MAD or PET-OMat) where that lies near the starting structure, and from the starting structure too where the guess goes far. A few collinear magnetic orders are tried wherever a moment survives, and the relaxation keeps the starting symmetry unless such an order lowers it. All this is at 0 K, for perfectly ordered crystals, without zero-point energy, spin–orbit coupling or a Hubbard U. VASP gives the energies, forces and stresses, and our own optimiser moves the atoms and the cell, with the stress corrected for the finite cutoff.", "caveats": ["Holding 4f in the core can leave false steps in formation energy against La and Lu, which keep it in the valence. We haven't measured them in vdW-DF2. A frozen 4f shell overstates the lanthanides' contraction. In our r²SCAN tests against measured cells, insulators' volumes were typically 2% too large with Pr or Nd and 1 to 2% too small with Dy to Tm, against 0.5% too large with Y, La or Lu.", "Our PAW files hold the 4f electrons of Er in the core, as those of a trivalent ion, so its 4f moments and levels are left out unless a method treats that shell by name."]}, "notes": ["Er is calculated as trivalent, with its 4f electrons held in the core, so their moment and levels are left out.", "Holding 4f in the core can leave false steps in formation energy against La and Lu, which keep it in the valence. We haven't measured them in vdW-DF2. A frozen 4f shell overstates the lanthanides' contraction. In our r²SCAN tests against measured cells, insulators' volumes were typically 2% too large with Pr or Nd and 1 to 2% too small with Dy to Tm, against 0.5% too large with Y, La or Lu."], "structure": {"cell": {"a": 19.694, "b": 10.536, "c": 12.947}, "sites": [["Ba", "4c", 0, 0.1182, 0.25], ["Ba", "8d", 0.2263, 0.2122, 0.6099], ["Er", "8d", 0.0739, 0.3701, 0.8879], ["P", "8d", 0.1026, 0.4928, 0.1411], ["P", "8d", 0.1309, 0.0612, 0.9516], ["S", "8d", 0.0164, 0.3865, 0.0985], ["S", "8d", 0.0323, 0.1201, 0.9146], ["S", "8d", 0.0687, 0.3225, 0.6714], ["S", "8d", 0.147, 0.0687, 0.1132], ["S", "8d", 0.1492, 0.1173, 0.3942], ["S", "8d", 0.1514, 0.4322, 0.271], ["S", "8d", 0.167, 0.4979, 0.5153], ["S", "8d", 0.1912, 0.2081, 0.8858]], "relaxed_in": "vdW-DF2", "starting_structure": "a measured one from the Crystallography Open Database", "before_relaxation": {"space_group": "Pbcn", "cell": {"a": 19.078, "b": 10.241, "c": 12.568}, "sites": [["Ba", "4c", 0, 0.1194, 0.25], ["Ba", "8d", 0.2274, 0.2111, 0.6118], ["Er", "8d", 0.0734, 0.3715, 0.8872], ["P", "8d", 0.1023, 0.4947, 0.1401], ["P", "8d", 0.1311, 0.062, 0.9516], ["S", "8d", 0.0155, 0.3874, 0.0987], ["S", "8d", 0.0315, 0.1196, 0.9151], ["S", "8d", 0.0689, 0.3196, 0.6696], ["S", "8d", 0.1469, 0.0697, 0.1135], ["S", "8d", 0.15, 0.1176, 0.3943], ["S", "8d", 0.1518, 0.4326, 0.2702], ["S", "8d", 0.1676, 0.4948, 0.5137], ["S", "8d", 0.192, 0.2083, 0.8853]]}}, "values": {"volume_Å3_per_atom": 26.87, "density_g_per_cm3": 3.42, "formation_energy_eV_per_atom": -1.261, "band_gap_eV": 2.21, "least_direct_gap_eV": 2.22, "magnetic_order_without_4f_moments": "none"}, "measured": ["The calculation began from the structure of COD 4000671 (Klawitter et al., Chemistry of Materials, 2005, doi:10.1021/cm051860n)."], "notes_on_the_results": {"notes": ["Relaxed Ba₃Er₂P₄S₁₆: space group Pbcn, 100 atoms in the primitive cell, 26.87 Å³ per atom, 3.42 g/cm³", "Neighbours: Ba1 has 8 S at 3.35 to 3.48 Å [distorted BaS₈ cube]. Ba2 has 9 S at 3.32 to 3.64 Å. Er has 8 S at 2.78 to 3.12 Å. P1 and P2 have 4 S at 2.04 to 2.13 Å. S1 and S3 have 1 P at 2.09 to 2.11 Å, 2 Er at 2.85 to 3.12 Å and 1 Ba at 3.41 to 3.46 Å. S2 and S6 have 1 P at 2.04 to 2.09 Å, 1 Er at 2.78 to 2.99 Å and 1 Ba at 3.35 to 3.53 Å. S4 has 1 P at 2.12 Å and 3 Ba (1 at 3.35, 1 at 3.40 and 1 at 3.43 Å). S5 has 1 P at 2.05 Å and 2 Ba at 3.33 and 3.48 Å. S7 and S8 have 1 P at 2.07 to 2.13 Å, 1 Er at 2.83 to 2.87 Å and 2 Ba at 3.32 to 3.64 Å. The shortest Ba–P distance is 3.97 Å.", "Formation energy: −1.261 eV per atom, from bcc Ba (space group Im-3m), hcp Er (space group P6_3/mmc), black P (space group Cmce; measured enthalpies usually start from red P or else from white P, which lies higher) and orthorhombic S₈ (space group Fddd).", "Magnetism: no moments survive from a start with parallel spins. Er's 4f moment is left out, since its 4f electrons are held in the core.", "Band gap (vdW-DF2): 2.21 eV, indirect, from Γ to a point near k = (0.05, 0.3, 0.21). At their nearest, the two edges' k-points lie 0.21 Å⁻¹ apart. The least direct gap is 2.22 eV, at a point near k = (0, 0, 0.17). Here k is in the reciprocal axes of the conventional cell."]}, "run_times": {"this_calculation": ["The learned potential PET-OMat, first guess at the structure, which DFT may not use (100 atoms): 16 s on 4 vCPUs (AMD EPYC).", "VASP, vdW-DF2 single point, 2 runs (100 atoms): 29 min (4 k-points, spin-polarised, light settings) and 32 min (8 k-points) on 32 vCPUs (AMD EPYC).", "The learned potential PET-OMat, finite-difference Hessian to precondition DFT's relaxation (100 atoms): 38 s on 4 vCPUs (AMD EPYC).", "VASP, vdW-DF2 relaxation (100 atoms, 4 k-points, 5 steps): 1.7 h on 32 vCPUs (AMD EPYC).", "VASP, vdW-DF2 single point with band energies (100 atoms, 4 k-points, bands at 65 k-points): 8.7 h on 32 vCPUs (AMD EPYC).", "Together these used 364 vCPU-hours."]}}